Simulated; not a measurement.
{"formula": "Ba3AlAs3", "space_group": "Cmce", "property": "surface energy and band edges", "of": {"face": "(1 0 0)", "termination": "2 Ba, with 2 As at 0.38 Å beneath it as cut"}, "method": {"name": "r²SCAN+rVV10 on a slab, with HSE06 for the band edges that are marked so", "program": "dft", "known_error": "In our tests on ten faces, ionisation energies were on average 0.4 eV off in HSE06 and 0.8 in r²SCAN, and up to 1.1 and 1.7 too low (MgO), and seven faces' affinities 0.3 and 0.4 eV off on average, and up to 0.9 and 1.2; the surface energy is untested."}, "notes": ["The cut breaks 8.7 Ba–As (3.34 Å) bonds per nm², for the two new faces together.", "The slab is bare and stoichiometric. A learned potential (PET-OMat) chose its cut and starting positions, from which r²SCAN+rVV10 relaxed it, with its middle held. A reconstruction may have been missed."], "caution": "The crystal's structure or ground state is in some doubt; see the notes after the results.", "structure": {"cell": {"a": 19.843, "b": 6.876, "c": 13.301}, "sites": [["Ba", "8f", 0, 0.1682, 0.1538], ["Ba", "16g", 0.1756, 0.1862, 0.87], ["Al", "8d", 0.4173, 0, 0], ["As", "8f", 0, 0.2043, 0.4046], ["As", "16g", 0.1564, 0.19, 0.6181]], "relaxed_in": "r²SCAN+rVV10", "starting_structure": "a measured one from the Crystallography Open Database", "slab": {"atoms": 84, "thickness_A": 29.8, "surface_cell": {"a": 6.88, "b": 13.3, "gamma": 90.0}}}, "values": {"surface_energy_J_per_m2": 0.5, "ionisation_energy_eV": 3.06, "electron_affinity_eV": 2.16, "ionisation_energy_hse06_eV": 3.21, "electron_affinity_hse06_eV": 1.97, "gap_at_face_eV": 0.9, "tensile_surface_stress_averaged_over_directions_N_per_m": 0.8, "outer_atoms_move_out_from_slab_middle_A": {"Ba": -0.04}}, "ground_state": {"method": "r²SCAN+rVV10", "program": "dft", "energy_above_hull_meV_per_atom": 0, "magnetic_order": "none"}, "notes_on_the_results": {"notes": ["The remaining notes are on the crystal's structure and ground state.", "Learned potentials relaxed some other structures of this formula and put them higher, and DFT didn't calculate them, so one may still be lower.", "At its size, the gap in r²SCAN+rVV10 is typically 20 to 40% too narrow, by our tests, and can be under half the real one."]}, "run_times": {"this_property": ["The learned potential PET-OMat, first guess at the structure, which DFT may not use (28 atoms): 10 s on 4 vCPUs (AMD EPYC).", "The learned potential PET-OMat, screening and relaxations of candidate slabs, 4 runs: from 57 s (at most 128 atoms, 1 face) to 6.6 min (at most 128 atoms, 13 faces) on 16 vCPUs, summing to 13 min.", "r²SCAN+rVV10 relaxation in a fixed cell (28 atoms, 16 k-points, cell with vacuum, 5 steps): 5 s on one H100 GPU.", "r²SCAN+rVV10 single point, 3 runs (28 atoms): from 51 s (45 k-points) to 1.8 min (60 k-points) on 4 vCPUs, summing to 4.0 min.", "r²SCAN+rVV10 relaxation in a fixed cell, 5 runs (cell with vacuum): from 53 s (84 atoms, 8 k-points, 2 steps) to 3.5 min (84 atoms, 8 k-points, 5 steps) on 16 vCPUs (AMD EPYC), summing to 8.5 min.", "r²SCAN+rVV10 single point, 9 runs: from 11 s (28 atoms, 9 k-points, cell with vacuum) to 2.5 min (84 atoms, 10 k-points, cell with vacuum) on 16 vCPUs (AMD EPYC), summing to 8.0 min.", "r²SCAN+rVV10 single point with band energies, 5 runs: from 13 s (28 atoms, 24 k-points, bands at 1 k-point) to 5.1 min (84 atoms, 10 k-points, bands at 15 k-points, cell with vacuum) on 16 vCPUs (AMD EPYC), summing to 10 min.", "HSE06 single point (28 atoms, 12 k-points): 29 s on 32 vCPUs (AMD EPYC).", "HSE06 single point, 3 runs (cell with vacuum): from 2.2 min (28 atoms, 9 k-points) to 4.0 min (56 atoms, 6 k-points) on 16 vCPUs (AMD EPYC), summing to 10 min.", "Together these used 14 vCPU-hours and 5 s of an H100.", "These runs were for 3 cuts of its faces together."]}}